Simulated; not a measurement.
{"formula": "C28H34", "space_group": "P-1", "property": "band gap under pressure", "method": {"name": "r²SCAN+rVV10, from cells of slightly less and more volume with the shape and atoms relaxed, at 0 K", "program": "dft", "known_error": "In our tests of r²SCAN on nine mostly stiff crystals without moments, the gap's dE/d ln V was on average 1.0 eV from the measured one and its dE/dP 7 meV per GPa, though a soft crystal's error per GPa can be many times that."}, "notes": ["Its molecules, chains or layers are only weakly bound to one another, so the modulus, and any slope per GPa, is rough.", "The remaining notes are on the crystal's structure and ground state.", "In a crystal of molecules, the gap in r²SCAN+rVV10 was typically 35 to 45% narrower than by G₀W₀ in our tests."], "caution": "Some of these results are doubtful; see the notes after them.", "values": {"gap_slope_with_pressure_meV_per_GPa": -45.2, "gap_slope_with_log_volume_eV": 0.47, "least_direct_gap_slope_with_log_volume_eV": 0.29, "hydrostatic_bulk_modulus_GPa": 10.4}, "structure": {"cell": {"a": 6.446, "b": 6.837, "c": 12.299, "alpha": 93.72, "beta": 93.23, "gamma": 104.75}, "sites": [["C", "2i", 0.0185, 0.3087, 0.4652], ["C", "2i", 0.0911, 0.1642, 0.7964], ["C", "2i", 0.1014, 0.5657, 0.2019], ["C", "2i", 0.1205, 0.7855, 0.1775], ["C", "2i", 0.1518, 0.8084, 0.0549], ["C", "2i", 0.1745, 0.6404, 0.5607], ["C", "2i", 0.1893, 0.4463, 0.5245], ["C", "2i", 0.3051, 0.9326, 0.2472], ["C", "2i", 0.3536, 0.7851, 0.6257], ["C", "2i", 0.3472, 0.7486, 0.0136], ["C", "2i", 0.3482, 0.1411, 0.2358], ["C", "2i", 0.3975, 0.9928, 0.6135], ["C", "2i", 0.4353, 0.8694, 0.3246], ["C", "2i", 0.4855, 0.7205, 0.7023], ["H", "2i", 0.0325, 0.5348, 0.8492], ["H", "2i", 0.0049, 0.7163, 0.0088], ["H", "2i", 0.0378, 0.1625, 0.4344], ["H", "2i", 0.0929, 0.0102, 0.8147], ["H", "2i", 0.0701, 0.5427, 0.287], ["H", "2i", 0.117, 0.1779, 0.71], ["H", "2i", 0.162, 0.9658, 0.0383], ["H", "2i", 0.2267, 0.2701, 0.8441], ["H", "2i", 0.2474, 0.5195, 0.1856], ["H", "2i", 0.2508, 0.1967, 0.1765], ["H", "2i", 0.3021, 0.0467, 0.5526], ["H", "2i", 0.3389, 0.4044, 0.5408], ["H", "2i", 0.3335, 0.5865, 0.0171], ["H", "2i", 0.3671, 0.7829, 0.9287], ["H", "2i", 0.4051, 0.7101, 0.3385], ["H", "2i", 0.453, 0.5604, 0.7156], ["H", "2i", 0.4944, 0.8319, 0.0619]], "relaxed_in": "r²SCAN+rVV10", "starting_structure": "a measured one from the Crystallography Open Database"}, "ground_state": {"method": "r²SCAN+rVV10", "program": "dft", "energy_above_hull_meV_per_atom": 93, "band_gap_eV": 3.23, "magnetic_order": "none"}, "notes_on_the_results": {"notes": ["With 2% less and more volume (steps of 0.02 in ln V), and the shape and atoms relaxed, the pressure changes by +0.23 and −0.19 GPa, which is a bulk modulus of 10.4 GPa. Each 1% of volume changes a by 0.65%, b by 0.33% and c by 0.04%, and the angles too.", "The r²SCAN+rVV10 gap changes by −9 meV when squeezed and by +10 meV when stretched, so dE/d ln V is 0.47 eV and dE/dP is −45.2 meV per GPa.", "The least direct gap changes by −5 meV when squeezed and by +6 meV when stretched, so its dE/d ln V is 0.29 eV and its dE/dP is −27.9 meV per GPa.", "A slope of under 1 eV in the volume is within the method's error, so even its sign is unsure.", "The remaining notes are on the crystal's structure and ground state.", "Its volume ends 6% smaller than in the measured structure from which it began. The calculation leaves out thermal and zero-point expansion."]}, "run_times": {"this_property": ["r²SCAN+rVV10 relaxation in a fixed cell, 11 runs (62 atoms, 90 k-points): from 26 s (1 step) to 95 s (8 steps) on 16 vCPUs (Intel Xeon), summing to 11 min.", "r²SCAN+rVV10 single point with band energies, 3 runs (62 atoms, 18 k-points, bands at 62 k-points): 10 to 17 s each on 16 vCPUs (Intel Xeon), summing to 42 s.", "Together these used 3.2 vCPU-hours."]}}